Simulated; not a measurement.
{"material": "amorphous Al₁O₁.₂₉N₀.₁₄ on monolayer WSe₂", "family": "amorphous insulators on monolayer channels", "design": {"channel": "WSe2", "host": "Al", "guest": null, "share": 0.5, "nitrogen": 0.1}, "what": "one periodic stack of amorphous Al₁O₁.₂₉N₀.₁₄ and monolayer WSe₂, with two interfaces", "formula": "Al61W12H8N9O82Se24", "method": "A stack is periodic, with one perfect trigonal prismatic sheet of 12 formula units between the two faces of a film of the insulator. The film was melted and quenched alone by the learned potential PET-MAD, with every mass set to 25 u, and four hydrogens on each face, which extra anions balance (two H₂O in an oxide). Restraints kept it within 21 Å, the anions apart, and each hydrogen on an anion near its face. That potential, with D3's dispersion, laid the sheet on the film and set the stack's height. Then r²SCAN+rVV10 relaxed its atoms for up to about eight steps at Γ, and r²SCAN at one other k-point lined up the sheet and the film's middle by the potentials at their atoms. The insulator's edges are medians over 6 cells of the glass alone, which PET-MAD quenched and r²SCAN relaxed. They are from PBE0 with 1/ε∞ of exact exchange, in one snapshot of PET-MAD's zero-point and 300 K vibrations. The sheet is cut from the 2H crystal, as r²SCAN+rVV10 relaxes that. Its edges are the free sheet's in HSE06, each moved as spin–orbit coupling moves r²SCAN's. The code is our DFT code, but for the crystal, the spin–orbit shifts and the glass's ε∞, which are VASP's.", "check_against_measurements": {"summary": "This method failed its check, against 20 barriers for holes by photoemission on MoS₂ and WS₂ of one or more layers. A change of insulator was 1.31 eV off (root mean square), where 0.5 was allowed and predicting no change gives 1.28. The values were 1.0 eV off, and the worst, one each of TiO₂ and ZnO, 2.5 eV. Three changes of channel on silica were 0.95 eV off, against 0.57. Six conduction edges by internal photoemission were from 0.4 eV too low to 1.4 eV too high. These figures are from before hydrogen was tethered to the anions in the melt. The channel's gap, which the barrier for electrons subtracts, is unchecked, as are the density, the permittivity and the bonds.", "properties": {}}, "caveats": ["The barriers rest on the dipoles of the film's faces, which the potential and the assumed amount of hydrogen set, and the standard errors leave that out. The potential feels no long-range field, and nothing keeps a film unpolarised. So a stack's barriers are for the film's middle, between faces whose own can differ by 2 eV. An insulator that is grown on a sheet may meet it quite differently, and its screening of the sheet's gap isn't included.", "A stack has a gap if r²SCAN gives it over 0.3 eV at its one k-point. The others are averaged in, and the mean is unsound if they are the majority.", "By our own rule, a cell is partly crystallised if its cations' strongest Bragg peak is over half a perfect crystal's. Glassy ones have 0.15 to 0.4 of it, and some lie between.", "The hybrid's gaps of these glasses can miss those of real films by about 2 eV either way. Silica's is 9.9 eV against a measured 8.9 (Afanas'ev and Stesmans, 2000).", "The quick quench leaves defects in some films, such as molecules of water, or silicon with under four anions."], "this_stack": {"electron_barrier_ev": 1.45, "hole_barrier_ev": 3.266, "r2scan_gap_at_one_k_point_ev": 1.939}, "mean_of_all_stacks": {"electron_barrier_ev": 1.203, "hole_barrier_ev": 3.514, "percent_with_a_gap": 100.0}, "partly_crystallised": false, "strongest_bragg_peak_of_the_cations": 0.277, "closest_pair_across_without_hydrogen": {"atoms": "Se–O", "angstrom": 2.94}, "hydrogens_on_no_anion": 0, "quench_ps": 14.4, "structure_from_learned_potential": {"lattice_angstrom": [[11.424, 0.0, 0.0], [-5.712, 9.894, 0.0], [0.0, 0.0, 26.756]], "sites_fractional": [["W", 0.1875, 0.6815, 0.052], ["Se", 0.8535, 0.3478, 0.9905], ["Se", 0.8531, 0.3475, 0.1147], ["W", 0.3527, 0.0143, 0.0525], ["Se", 0.0196, 0.6808, 0.9903], ["Se", 0.0217, 0.6812, 0.1142], ["W", 0.1871, 0.1809, 0.0528], ["Se", 0.8552, 0.8495, 0.9923], ["Se", 0.8528, 0.8468, 0.1135], ["W", 0.3528, 0.5147, 0.0528], ["Se", 0.0209, 0.181, 0.9907], ["Se", 0.0202, 0.1814, 0.115], ["W", 0.5184, 0.8472, 0.0527], ["Se", 0.1863, 0.5135, 0.99], ["Se", 0.186, 0.5149, 0.1146], ["W", 0.5186, 0.3468, 0.0527], ["Se", 0.1871, 0.0151, 0.9898], ["Se", 0.1873, 0.0149, 0.1153], ["W", 0.6845, 0.6799, 0.0528], ["Se", 0.3528, 0.3483, 0.9906], ["Se", 0.353, 0.3479, 0.1149], ["W", 0.8539, 0.0162, 0.0529], ["Se", 0.519, 0.6807, 0.9907], ["Se", 0.5191, 0.6813, 0.1151], ["W", 0.6859, 0.1812, 0.0526], ["Se", 0.3534, 0.8481, 0.9899], ["Se", 0.3524, 0.8479, 0.1148], ["W", 0.8538, 0.514, 0.0528], ["Se", 0.5193, 0.181, 0.9901], ["Se", 0.5191, 0.1806, 0.1148], ["W", 0.023, 0.8489, 0.0528], ["Se", 0.6866, 0.5131, 0.9913], ["Se", 0.6864, 0.5141, 0.1148], ["W", 0.02, 0.3476, 0.0524], ["Se", 0.6863, 0.0141, 0.9906], ["Se", 0.6855, 0.0142, 0.1148], ["Al", 0.3783, 0.3929, 0.4441], ["O", 0.7328, 0.8503, 0.6511], ["O", 0.965, 0.8381, 0.3041], ["O", 0.6531, 0.77, 0.2889], ["O", 0.7679, 0.1856, 0.3966], ["Al", 0.6811, 0.6755, 0.4443], ["O", 0.8403, 0.695, 0.4712], ["O", 0.1092, 0.2313, 0.7163], ["Al", 0.6706, 0.402, 0.4738], ["O", 0.4135, 0.0031, 0.4252], ["O", 0.5729, 0.9519, 0.3485], ["O", 0.6023, 0.8082, 0.8367], ["Al", 0.1185, 0.5784, 0.6199], ["Al", 0.7307, 0.3182, 0.7399], ["O", 0.5495, 0.2342, 0.4989], ["O", 0.7238, 0.2405, 0.8006], ["Al", 0.8268, 0.1983, 0.8428], ["O", 0.295, 0.1122, 0.7012], ["O", 0.8738, 0.9871, 0.5527], ["O", 0.8369, 0.0238, 0.3158], ["Al", 0.7252, 0.5988, 0.7649], ["Al", 0.4578, 0.7633, 0.7958], ["O", 0.0493, 0.904, 0.3979], ["O", 0.6266, 0.9142, 0.5656], ["Al", 0.5577, 0.1043, 0.8131], ["O", 0.5473, 0.1888, 0.3467], ["O", 0.8488, 0.047, 0.7213], ["Al", 0.2893, 0.6477, 0.5426], ["O", 0.7195, 0.7164, 0.9044], ["O", 0.7541, 0.0771, 0.4919], ["O", 0.0063, 0.0009, 0.6505], ["Al", 0.02, 0.8419, 0.7901], ["O", 0.4383, 0.6572, 0.3361], ["O", 0.9109, 0.9102, 0.2279], ["Al", 0.7284, 0.2966, 0.3645], ["Al", 0.0677, 0.2294, 0.8546], ["O", 0.0122, 0.6701, 0.3857], ["O", 0.4062, 0.8322, 0.2666], ["Al", 0.9971, 0.7572, 0.4366], ["O", 0.1942, 0.7206, 0.5779], ["O", 0.6925, 0.6798, 0.561], ["Al", 0.0155, 0.9851, 0.5829], ["O", 0.1063, 0.6972, 0.3007], ["O", 0.8871, 0.6608, 0.2145], ["O", 0.2942, 0.4592, 0.4083], ["Al", 0.5203, 0.3254, 0.3684], ["O", 0.4662, 0.2153, 0.6068], ["O", 0.0158, 0.311, 0.439], ["Al", 0.0933, 0.7606, 0.5405], ["Al", 0.9793, 0.5322, 0.7391], ["Al", 0.52, 0.8145, 0.3031], ["O", 0.2378, 0.3096, 0.4879], ["Al", 0.5336, 0.5461, 0.5344], ["O", 0.7175, 0.2298, 0.5874], ["O", 0.6466, 0.6109, 0.7136], ["N", 0.5629, 0.2422, 0.7169], ["Al", 0.8948, 0.983, 0.7745], ["Al", 0.6938, 0.7159, 0.8423], ["O", 0.3641, 0.3363, 0.7639], ["Al", 0.4039, 0.4388, 0.8205], ["O", 0.4202, 0.1388, 0.8093], ["O", 0.309, 0.523, 0.6956], ["N", 0.097, 0.4831, 0.7707], ["Al", 0.2572, 0.8348, 0.2731], ["Al", 0.4578, 0.1334, 0.6659], ["O", 0.1301, 0.4867, 0.3551], ["O", 0.4542, 0.6535, 0.5335], ["Al", 0.22, 0.5308, 0.8211], ["Al", 0.2779, 0.3638, 0.7138], ["Al", 0.7941, 0.0988, 0.5595], ["O", 0.1742, 0.8813, 0.2297], ["Al", 0.1065, 0.3497, 0.4963], ["N", 0.8364, 0.791, 0.7966], ["O", 0.2885, 0.7117, 0.8358], ["O", 0.1866, 0.919, 0.8231], ["O", 0.2793, 0.9303, 0.332], ["Al", 0.6451, 0.7847, 0.5946], ["Al", 0.4642, 0.8979, 0.7193], ["O", 0.1405, 0.5152, 0.5115], ["Al", 0.1762, 0.1336, 0.506], ["Al", 0.3033, 0.8358, 0.4511], ["Al", 0.0199, 0.5541, 0.3404], ["Al", 0.2173, 0.59, 0.7215], ["O", 0.9492, 0.5977, 0.5366], ["O", 0.8571, 0.1407, 0.6241], ["N", 0.5116, 0.4438, 0.3273], ["O", 0.2222, 0.3887, 0.8461], ["Al", 0.2665, 0.1051, 0.8435], ["Al", 0.6067, 0.2801, 0.5626], ["O", 0.6878, 0.4584, 0.5422], ["Al", 0.957, 0.2347, 0.7399], ["N", 0.8561, 0.4139, 0.3235], ["O", 0.1381, 0.7903, 0.4763], ["Al", 0.0159, 0.0403, 0.4045], ["N", 0.5524, 0.5051, 0.4693], ["Al", 0.8354, 0.8863, 0.2903], ["O", 0.8079, 0.4997, 0.7541], ["O", 0.9506, 0.2737, 0.5308], ["O", 0.3265, 0.3389, 0.6553], ["Al", 0.8587, 0.0141, 0.6594], ["Al", 0.604, 0.7216, 0.6902], ["Al", 0.0856, 0.8228, 0.3439], ["O", 0.2483, 0.545, 0.6014], ["O", 0.5422, 0.7991, 0.7311], ["O", 0.3925, 0.3019, 0.8632], ["O", 0.6004, 0.5468, 0.8171], ["O", 0.6917, 0.6928, 0.3815], ["N", 0.9295, 0.1472, 0.8041], ["O", 0.0958, 0.6001, 0.6831], ["O", 0.6701, 0.3809, 0.4071], ["O", 0.9638, 0.4398, 0.6022], ["O", 0.6498, 0.0801, 0.8677], ["Al", 0.7531, 0.0341, 0.3673], ["O", 0.3987, 0.2582, 0.4177], ["O", 0.3035, 0.7353, 0.4042], ["N", 0.8746, 0.3248, 0.7056], ["Al", 0.218, 0.7866, 0.7974], ["O", 0.1257, 0.1125, 0.8582], ["O", 0.8406, 0.9926, 0.4129], ["Al", 0.3321, 0.2583, 0.5987], ["Al", 0.0034, 0.8162, 0.2398], ["O", 0.3048, 0.7621, 0.7427], ["O", 0.3907, 0.5832, 0.7984], ["O", 0.5117, 0.6619, 0.6338], ["O", 0.9534, 0.2682, 0.8872], ["O", 0.4941, 0.9475, 0.7853], ["Al", 0.3012, 0.6013, 0.3765], ["Al", 0.9504, 0.4409, 0.533], ["Al", 0.8493, 0.2909, 0.6358], ["Al", 0.546, 0.8259, 0.5099], ["O", 0.6735, 0.8132, 0.4757], ["O", 0.109, 0.1901, 0.373], ["O", 0.4143, 0.4269, 0.5746], ["O", 0.02, 0.05, 0.4728], ["Al", 0.4472, 0.008, 0.3589], ["O", 0.0507, 0.7095, 0.7711], ["O", 0.2669, 0.0586, 0.4902], ["O", 0.0482, 0.9842, 0.7535], ["Al", 0.1209, 0.3414, 0.3862], ["O", 0.3837, 0.8096, 0.503], ["Al", 0.579, 0.6246, 0.3332], ["Al", 0.8417, 0.2361, 0.4591], ["O", 0.9861, 0.8212, 0.5628], ["O", 0.8218, 0.373, 0.4825], ["Al", 0.124, 0.0815, 0.6995], ["Al", 0.4116, 0.1373, 0.4581], ["Al", 0.3645, 0.5036, 0.6275], ["O", 0.4571, 0.9825, 0.6691], ["Al", 0.8249, 0.649, 0.5399], ["Al", 0.836, 0.9756, 0.4815], ["N", 0.1743, 0.1352, 0.5731], ["Al", 0.4178, 0.2181, 0.7494], ["H", 0.9118, 0.5921, 0.215], ["H", 0.4353, 0.399, 0.3022], ["H", 0.818, 0.4352, 0.2927], ["H", 0.8637, 0.9004, 0.197], ["H", 0.4825, 0.3184, 0.8698], ["H", 0.6345, 0.0633, 0.9035], ["H", 0.7285, 0.6459, 0.9203], ["H", 0.6308, 0.8886, 0.8567]]}, "structure_after_r2scan": {"lattice_angstrom": [[11.424, 0.0, 0.0], [-5.712, 9.894, 0.0], [0.0, 0.0, 26.756]], "sites_fractional": [["W", 0.2499, 0.7346, 0.0487], ["Se", 0.9167, 0.4019, 0.9866], ["Se", 0.9167, 0.4008, 0.1118], ["W", 0.4164, 0.0676, 0.0488], ["Se", 0.0829, 0.7338, 0.9863], ["Se", 0.0845, 0.7347, 0.1116], ["W", 0.25, 0.2343, 0.0487], ["Se", 0.9183, 0.9022, 0.9872], ["Se", 0.9176, 0.9019, 0.1101], ["W", 0.416, 0.5682, 0.0496], ["Se", 0.0844, 0.2353, 0.9861], ["Se", 0.0838, 0.2346, 0.1113], ["W", 0.5825, 0.901, 0.0493], ["Se", 0.2499, 0.5675, 0.9864], ["Se", 0.2487, 0.5679, 0.1115], ["W", 0.5822, 0.4004, 0.0491], ["Se", 0.2507, 0.0681, 0.9858], ["Se", 0.2506, 0.0682, 0.1115], ["W", 0.7489, 0.7344, 0.0491], ["Se", 0.4166, 0.4026, 0.9869], ["Se", 0.4159, 0.4004, 0.1117], ["W", 0.9179, 0.0695, 0.0485], ["Se", 0.5815, 0.7342, 0.9873], ["Se", 0.5832, 0.7351, 0.1121], ["W", 0.7502, 0.2352, 0.0489], ["Se", 0.417, 0.9014, 0.9862], ["Se", 0.4157, 0.901, 0.1116], ["W", 0.9172, 0.5678, 0.0496], ["Se", 0.5831, 0.2347, 0.9865], ["Se", 0.5829, 0.234, 0.1114], ["W", 0.0853, 0.9016, 0.0489], ["Se", 0.7502, 0.5667, 0.9878], ["Se", 0.7486, 0.567, 0.1115], ["W", 0.0828, 0.4008, 0.0488], ["Se", 0.7498, 0.0677, 0.9866], ["Se", 0.7506, 0.0683, 0.1112], ["Al", 0.3623, 0.379, 0.4445], ["O", 0.7165, 0.8346, 0.6527], ["O", 0.9493, 0.8256, 0.3042], ["O", 0.6376, 0.7568, 0.2896], ["O", 0.7534, 0.1725, 0.3975], ["Al", 0.6645, 0.6617, 0.4451], ["O", 0.8233, 0.68, 0.4718], ["O", 0.0941, 0.2193, 0.7171], ["Al", 0.6551, 0.389, 0.4743], ["O", 0.3982, 0.9889, 0.4262], ["O", 0.5576, 0.9378, 0.3502], ["O", 0.589, 0.7945, 0.8397], ["Al", 0.1007, 0.5657, 0.6206], ["Al", 0.717, 0.3055, 0.7404], ["O", 0.5332, 0.221, 0.4994], ["O", 0.7098, 0.2272, 0.8008], ["Al", 0.8106, 0.1843, 0.8444], ["O", 0.2811, 0.1011, 0.7015], ["O", 0.8564, 0.9727, 0.5544], ["O", 0.8214, 0.0115, 0.3165], ["Al", 0.7105, 0.5863, 0.7656], ["Al", 0.4463, 0.7526, 0.7981], ["O", 0.0319, 0.8893, 0.3987], ["O", 0.6094, 0.8997, 0.567], ["Al", 0.5431, 0.093, 0.8136], ["O", 0.5319, 0.1745, 0.3478], ["O", 0.8336, 0.0322, 0.722], ["Al", 0.2725, 0.6349, 0.5437], ["O", 0.7463, 0.7412, 0.9016], ["O", 0.7387, 0.0639, 0.493], ["O", 0.9904, 0.9871, 0.6516], ["Al", 0.0067, 0.8306, 0.7901], ["O", 0.4223, 0.6429, 0.3368], ["O", 0.893, 0.8962, 0.2287], ["Al", 0.7134, 0.2832, 0.3653], ["Al", 0.0527, 0.2165, 0.8556], ["O", 0.9953, 0.656, 0.3857], ["O", 0.3912, 0.8204, 0.2685], ["Al", 0.9797, 0.7418, 0.4369], ["O", 0.1777, 0.7084, 0.5789], ["O", 0.6755, 0.6645, 0.562], ["Al", 0.9994, 0.9716, 0.5836], ["O", 0.092, 0.6854, 0.3011], ["O", 0.8901, 0.655, 0.2121], ["O", 0.2784, 0.446, 0.4091], ["Al", 0.5047, 0.3116, 0.3685], ["O", 0.4521, 0.2042, 0.6077], ["O", 0.0007, 0.2983, 0.4399], ["Al", 0.0769, 0.7476, 0.541], ["Al", 0.9654, 0.5212, 0.7408], ["Al", 0.5049, 0.8011, 0.3044], ["O", 0.2221, 0.2961, 0.4888], ["Al", 0.5158, 0.5333, 0.5351], ["O", 0.7018, 0.2141, 0.5876], ["O", 0.6257, 0.5931, 0.7152], ["N", 0.5486, 0.2302, 0.7178], ["Al", 0.8808, 0.9701, 0.7752], ["Al", 0.6869, 0.7084, 0.8425], ["O", 0.3503, 0.3253, 0.7648], ["Al", 0.3912, 0.4268, 0.8219], ["O", 0.4045, 0.1258, 0.8095], ["O", 0.2944, 0.5126, 0.6969], ["N", 0.0859, 0.477, 0.7721], ["Al", 0.243, 0.8249, 0.2744], ["Al", 0.4449, 0.1217, 0.6665], ["O", 0.114, 0.4727, 0.3554], ["O", 0.4363, 0.6396, 0.5343], ["Al", 0.208, 0.5197, 0.8222], ["Al", 0.2624, 0.3529, 0.7151], ["Al", 0.7768, 0.0855, 0.5607], ["O", 0.1647, 0.8796, 0.2323], ["Al", 0.0913, 0.3371, 0.4972], ["N", 0.8219, 0.7782, 0.794], ["O", 0.2789, 0.7025, 0.8358], ["O", 0.1722, 0.9061, 0.8238], ["O", 0.2631, 0.9173, 0.334], ["Al", 0.631, 0.7714, 0.5956], ["Al", 0.4499, 0.886, 0.7204], ["O", 0.1241, 0.5021, 0.5126], ["Al", 0.1612, 0.1206, 0.507], ["Al", 0.2869, 0.8217, 0.4518], ["Al", 0.0042, 0.5407, 0.3403], ["Al", 0.2027, 0.5809, 0.7219], ["O", 0.9337, 0.5843, 0.5375], ["O", 0.8407, 0.1261, 0.6253], ["N", 0.5005, 0.4308, 0.3264], ["O", 0.2084, 0.376, 0.8465], ["Al", 0.251, 0.0909, 0.8441], ["Al", 0.5914, 0.2663, 0.563], ["O", 0.6732, 0.4438, 0.543], ["Al", 0.9386, 0.2177, 0.7404], ["N", 0.8405, 0.3993, 0.3234], ["O", 0.121, 0.7755, 0.4766], ["Al", 0.9996, 0.0262, 0.4059], ["N", 0.5362, 0.4909, 0.4703], ["Al", 0.8195, 0.8736, 0.291], ["O", 0.7932, 0.4871, 0.7547], ["O", 0.9352, 0.2603, 0.5317], ["O", 0.31, 0.3273, 0.6563], ["Al", 0.8424, 0.9988, 0.6601], ["Al", 0.5862, 0.7061, 0.6915], ["Al", 0.0694, 0.8094, 0.3444], ["O", 0.2315, 0.533, 0.6029], ["O", 0.5258, 0.7847, 0.7329], ["O", 0.3773, 0.288, 0.8638], ["O", 0.5898, 0.5368, 0.8196], ["O", 0.674, 0.6787, 0.3824], ["N", 0.9134, 0.1338, 0.8051], ["O", 0.0782, 0.587, 0.6839], ["O", 0.6544, 0.3676, 0.4078], ["O", 0.9467, 0.4257, 0.6031], ["O", 0.6308, 0.0737, 0.8692], ["Al", 0.7379, 0.0208, 0.3683], ["O", 0.3832, 0.2449, 0.4181], ["O", 0.2881, 0.7208, 0.4055], ["N", 0.8597, 0.3101, 0.7065], ["Al", 0.2037, 0.7741, 0.7978], ["O", 0.1105, 0.0992, 0.8581], ["O", 0.8244, 0.9788, 0.4141], ["Al", 0.317, 0.2462, 0.5998], ["Al", 0.993, 0.8108, 0.2397], ["O", 0.2878, 0.7538, 0.7419], ["O", 0.3792, 0.5721, 0.8002], ["O", 0.4961, 0.6483, 0.6346], ["O", 0.9389, 0.2566, 0.8882], ["O", 0.4809, 0.9354, 0.7864], ["Al", 0.2846, 0.5872, 0.3769], ["Al", 0.9338, 0.427, 0.5337], ["Al", 0.8338, 0.2765, 0.6367], ["Al", 0.5287, 0.8124, 0.5112], ["O", 0.6566, 0.7992, 0.4772], ["O", 0.093, 0.1759, 0.3746], ["O", 0.3976, 0.4142, 0.5755], ["O", 0.0035, 0.0356, 0.4744], ["Al", 0.4318, 0.9941, 0.3599], ["O", 0.0358, 0.6974, 0.7722], ["O", 0.2516, 0.0459, 0.4907], ["O", 0.0358, 0.9739, 0.7542], ["Al", 0.1048, 0.3277, 0.3869], ["O", 0.3666, 0.7968, 0.5043], ["Al", 0.5633, 0.6105, 0.3334], ["Al", 0.8266, 0.2225, 0.4599], ["O", 0.9696, 0.8074, 0.5638], ["O", 0.8056, 0.3586, 0.4834], ["Al", 0.1098, 0.0699, 0.6999], ["Al", 0.396, 0.1238, 0.4584], ["Al", 0.348, 0.491, 0.6283], ["O", 0.4469, 0.9722, 0.67], ["Al", 0.8082, 0.6341, 0.5407], ["Al", 0.8195, 0.9614, 0.4829], ["N", 0.1591, 0.1218, 0.5742], ["Al", 0.4032, 0.2068, 0.7498], ["H", 0.9195, 0.5904, 0.2165], ["H", 0.4274, 0.3859, 0.2999], ["H", 0.7984, 0.4287, 0.2961], ["H", 0.8553, 0.9035, 0.1977], ["H", 0.4659, 0.3041, 0.8725], ["H", 0.6083, 0.0469, 0.9037], ["H", 0.8026, 0.707, 0.9133], ["H", 0.6114, 0.8627, 0.8651]]}, "definitions": "The barrier for holes is the channel's valence edge less the insulator's, and that for electrons is the insulator's conduction edge less the channel's. By our own rule, the glass's valence edge passes over one filled level for every 20 anions, which in oxides usually puts it 0.2 to 0.7 eV under the highest, and with nitrogen can put it further. Its conduction edge passes over up to as many empty levels that are spread over fewer than ten atoms.", "run_times": ["r²SCAN and HSE06 on the channel in our DFT code, 2 runs (3 to 12 atoms): 24 to 45 s each on 16 vCPUs (AMD EPYC, Intel Xeon).", "melt, quench and vibrations of the glass with PET-MAD, 6 runs (124 atoms): 1,336 to 3,092 s each on 4 vCPUs (AMD EPYC, Intel Xeon).", "r²SCAN relaxation of the glass in our DFT code, 6 runs (124 atoms): 96 to 401 s each on 16 vCPUs (AMD EPYC, Intel Xeon).", "levels of the glass in our DFT code, once with HSE06 and twice with dielectric-dependent PBE0, 6 runs (124 atoms): 102 to 258 s each on 16 vCPUs (AMD EPYC, Intel Xeon).", "melt and quench of the film with PET-MAD, 16 runs (160 atoms): 1,714 to 3,637 s each on 4 vCPUs (AMD EPYC).", "relaxation of the sheet on the film with PET-MAD and D3, 16 runs (196 atoms): 325 to 859 s each on 4 vCPUs (AMD EPYC, Intel Xeon).", "r²SCAN+rVV10 relaxation of the stack in our DFT code, 16 runs (196 atoms): 58 to 157 s each on 16 vCPUs (AMD EPYC, Intel Xeon)."]}